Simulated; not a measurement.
{"formula": "SrGeTeO6", "space_group": "P312", "property": "Raman spectrum", "method": {"name": "harmonic modes at Γ, from force constants, Born charges and Raman tensors by perturbation theory in r²SCAN, with Placzek's formula for a powder's areas at 532 nm and 300 K, off resonance", "program": "The DFT code, with our own scripts for the modes, their symmetries and their areas", "known_error": "In our tests on 40 insulators, half of 110 measured Raman lines were met within 1.4%, and nine in ten within 7%; the line of largest area was the one that is measured strongest in 8 of 10 crystals (whose spectra we took from memory), and no efficiency was set against a measured one."}, "notes": ["Strongest means of largest area. Widths aren't calculated, and a narrow line may stand taller.", "Stability away from Γ wasn't calculated.", "The values leave out spin–orbit coupling.", "The remaining notes are on the crystal's structure and ground state.", "The gap in r²SCAN is typically 20 to 30% too narrow, by our tests."], "values": {"lines_allowed_by_symmetry": 11, "strongest_line_cm-1": 715, "strongest_line_percent_of_area": 84, "strongest_line_efficiency_1e-9_per_cm_per_sr": 280, "total_efficiency_1e-9_per_cm_per_sr": 330, "lines": [{"frequency_cm-1": 126, "symmetry": "E", "area_percent_of_strongest": "<1", "kinetic_energy_and_motion": "Sr 77%"}, {"frequency_cm-1": 234, "symmetry": "E", "area_percent_of_strongest": 6, "kinetic_energy_and_motion": "O 99%"}, {"frequency_cm-1": 321, "symmetry": "E", "area_percent_of_strongest": "<1", "kinetic_energy_and_motion": "O 82%"}, {"frequency_cm-1": 326, "symmetry": "A1", "area_percent_of_strongest": 2, "kinetic_energy_and_motion": "O 100%"}, {"frequency_cm-1": 352, "symmetry": "E", "area_percent_of_strongest": 1, "kinetic_energy_and_motion": "Ge 59%, Te 34%"}, {"frequency_cm-1": 459, "symmetry": "E", "area_percent_of_strongest": 1, "kinetic_energy_and_motion": "O 94%; stretches Ge–O"}, {"frequency_cm-1": 527, "symmetry": "E", "area_percent_of_strongest": 2, "kinetic_energy_and_motion": "O 89%; stretches Ge–O and Te–O"}, {"frequency_cm-1": 598, "symmetry": "E", "area_percent_of_strongest": 2, "kinetic_energy_and_motion": "O 100%; stretches Te–O"}, {"frequency_cm-1": 659, "symmetry": "A1", "area_percent_of_strongest": 1, "kinetic_energy_and_motion": "O 100%; stretches Ge–O"}, {"frequency_cm-1": 712, "symmetry": "E", "area_percent_of_strongest": 2, "kinetic_energy_and_motion": "O 96%; stretches Te–O"}, {"frequency_cm-1": 715, "symmetry": "A1", "area_percent_of_strongest": 100, "kinetic_energy_and_motion": "O 100%; stretches Te–O"}], "optical_modes_by_where_symmetry_allows_them": {"Raman": "3A1", "infrared": "5A2", "Raman and infrared": "8E"}, "mean_electronic_permittivity": 3.22}, "structure": {"cell": {"a": 5.079, "c": 5.442}, "sites": [["Sr", "1a", 0, 0, 0], ["Ge", "1d", "1/3", "2/3", 0.5], ["Te", "1f", "2/3", "1/3", 0.5], ["O", "6l", 0.004, 0.3823, 0.6977]], "relaxed_in": "r²SCAN", "starting_structure": "a measured one from the Crystallography Open Database"}, "ground_state": {"method": "r²SCAN", "program": "dft", "energy_above_hull_meV_per_atom": 0, "magnetic_order": "none"}, "notes_on_the_results": {"notes": ["Polar modes are given at their transverse frequencies, with only the Raman area that is scattered within about 15 cm⁻¹ of those. Their longitudinal and oblique waves scatter at other frequencies, up to 740 cm⁻¹, and are left out of the lines, the total and the shares."]}, "run_times": {"this_property": ["r²SCAN DFPT Γ-point phonons, permittivity and Born charges with their ground state (9 atoms, 81 k-points, 81-point k-mesh for the density and further k-points of its own for the field's response): 14 s on 16 vCPUs (AMD EPYC).", "r²SCAN DFPT Raman tensors and χ⁽²⁾ with their ground state (9 atoms, 3×3×3 k-mesh, 4×4×4 k-mesh for the density and further k-points of its own for the field's response): 12 s on 16 vCPUs (AMD EPYC).", "Together these used 6.9 vCPU-minutes."]}}